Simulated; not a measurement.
{"series": "Ions by the loss of Cl from GaClₙ(NH3), in the gas", "what_changes": "the number of Cl ligands, n", "about": "These values are gathered from the members' own records, and the series may have further members that aren't given here. A pair of members is compared in the methods that have both. The methods disagree on it if two put it in opposite orders, each by more than any stated margin, and it's otherwise too close to tell if one is within that margin. Signs are counted likewise. A percentage is null where the mean size is within the margin. Agreement between methods doesn't show that they're right.", "quantities": [{"quantity": "the threshold at 0 K of dissociative attachment, with the electron on what is lost, in eV"}, {"quantity": "the threshold at 0 K of dissociative ionisation, in eV", "methods_and_checks": ["A threshold is the least energy that an electron has to bring for the parts at rest, with no barrier or resonance calculated, and a negative one means that the step gives out energy. Single points in PySCF, in a triple-zeta basis with diffuse functions (quadruple zeta for CCSD(T)), on ωB97X-D3(BJ) structures, with a shared spin–orbit shift and, unless the value is vertical, zero-point energy. A member may never have been made. Each ion has the lowest form that any start reached. Other isomers weren't searched for, and may lie lower. The check that follows covers only the members that are marked as within it. On 16 measured thresholds of dissociative ionisation (of halomethanes, three hydrides and three carbonyls), ωB97M-V is off by a mean of 0.25 eV (2.1%), which passes the limit of 3% that was set beforehand, as do its trends."], "members": [{"member": "e⁻ + GaCl(NH3) → Ga(NH3)⁺ + Cl + 2 e⁻", "ωB97M-V": 9.74, "PBE0-D3(BJ)": 9.76, "r²SCAN-D4": 9.91, "B2GP-PLYP-D3(BJ)": 9.71, "CCSD(T)": 9.73}, {"member": "e⁻ + GaCl2(NH3) → GaCl(NH3)⁺ + Cl + 2 e⁻", "ωB97M-V": 10.65, "PBE0-D3(BJ)": 10.63, "r²SCAN-D4": 10.74, "B2GP-PLYP-D3(BJ)": 10.6, "CCSD(T)": 10.68}, {"member": "e⁻ + GaCl3(NH3) → GaCl2(NH3)⁺ + Cl + 2 e⁻", "ωB97M-V": 11.13, "PBE0-D3(BJ)": 11.09, "r²SCAN-D4": 11.17, "B2GP-PLYP-D3(BJ)": 11.1, "CCSD(T)": 11.15}], "agreement": {"margin": 0.05, "all methods": {"on_each_member's_sign": {"agree": 3, "disagree": 0}, "on_each_pair's_order": {"agree": 3, "disagree": 0}}, "PBE0-D3(BJ) against ωB97M-V": {"on_each_member's_sign": {"agree": 3, "disagree": 0}, "on_each_pair's_order": {"agree": 3, "disagree": 0}, "mean_difference": -0.0133, "mean_absolute_difference_as_percent_of_the_mean_size": 0.3, "mean_absolute_difference_in_changes_between_members_as_percent_of_their_mean_size": 4.3}, "r²SCAN-D4 against ωB97M-V": {"on_each_member's_sign": {"agree": 3, "disagree": 0}, "on_each_pair's_order": {"agree": 3, "disagree": 0}, "mean_difference": 0.1, "mean_absolute_difference_as_percent_of_the_mean_size": 1.0, "mean_absolute_difference_in_changes_between_members_as_percent_of_their_mean_size": 9.4}, "B2GP-PLYP-D3(BJ) against ωB97M-V": {"on_each_member's_sign": {"agree": 3, "disagree": 0}, "on_each_pair's_order": {"agree": 3, "disagree": 0}, "mean_difference": -0.0367, "mean_absolute_difference_as_percent_of_the_mean_size": 0.3, "mean_absolute_difference_in_changes_between_members_as_percent_of_their_mean_size": 1.4}, "CCSD(T) against ωB97M-V": {"on_each_member's_sign": {"agree": 3, "disagree": 0}, "on_each_pair's_order": {"agree": 3, "disagree": 0}, "mean_difference": 0.0133, "mean_absolute_difference_as_percent_of_the_mean_size": 0.2, "mean_absolute_difference_in_changes_between_members_as_percent_of_their_mean_size": 2.9}}}, {"quantity": "the threshold at 0 K of dissociative attachment, with the electron on what remains, in eV"}]}